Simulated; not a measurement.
{"property": "core-level binding energies and their shifts (XPS)", "surface": "fluorinated monoclinic HfO₂(001), with 7.6 bridging F per nm²", "species": "MoF6 (molybdenum hexafluoride), after a reaction on the surface. It is split into F5Mo (bonded to the surface's Hf and O) and F (bonded to the surface's Hf). Within the adsorbate 1 Mo–F bond opened.", "structure_from": "r²SCAN+rVV10 in our DFT code relaxed it, after a search with a learned potential. That search was for the whole adsorbate and met this product on the way, so other products may lie lower, and the barrier to it wasn't calculated. In that functional it lies at -1.95 eV from the clean slab and the free adsorbate.", "series": ["Core levels of the products of the adsorption of compounds of Mo on fluorinated monoclinic HfO₂(001), with 7.6 bridging F per nm², changing the ligands", "Core levels of the products of the adsorption of the compounds MF6 on fluorinated monoclinic HfO₂(001), with 7.6 bridging F per nm², changing the central atom M", "Core levels of the products of the adsorption of MoF6 on monoclinic HfO₂(001), changing how the surface is ended"], "slab": "The slab was cut from the bulk crystal, with 4 trilayers, of which the lowest is held. Water was split on it, at places that were sought with the learned potential PET-MAD and ranked in r²SCAN+rVV10, and each OH was then replaced by F. Its back has the same ending, which is held too. Here its cell has 22 F, 56 O, 32 Hf and Mo in all, on 1.06 nm², which makes 0.95 of the added species per nm². A form in which half of the F have changed places with O is lower by about 0.01 eV for each F. The clean face is metastable, as a rearranged form of a slab of 104 atoms lies about 0.2 eV lower in r²SCAN+rVV10.", "definition": "A binding energy is the energy that takes one electron out of that atom's core shell, with the other electrons relaxed and the nuclei held, as in the main line of an X-ray photoelectron spectrum (XPS). It counts from the clean face's vacuum level, with the substrate's own lines held where they are on the clean face, as spectra are aligned in practice. A measured spectrum counts from the sample's Fermi level, and so lies several eV lower, so it's the distances between the lines here, the substrate's included, that compare with one. A shift is this line less the other, so that a positive one is a higher binding energy. Its initial-state part is the change in the depth of the shell's Kohn–Sham level without a hole, and its final-state part is the rest, which is negative where the hole is better screened. Satellites, multiplets and vibrations are left out.", "method": "Plane-wave PAW DFT in VASP 6.6.1, in r²SCAN, HSE06 and PBEsol, all on that one structure, with a cutoff of 450 eV, real-space projectors, Gaussian smearing of 0.05 eV, the Γ point, and the Coulomb kernel cut off across the vacuum. The PAW files are F, O, Hf_sv_GW and Mo_sv. Each energy is the difference of two self-consistent total energies, with and without the hole (ΔSCF). The hole is spherical and has no spin, and the rest of the core is frozen. The runs have no spin. The electron leaves the slab. Our own classical correction turns the thin slab, with a hole in every cell, into a thick solid with one hole. It treats the hole as a charge in a layered dielectric (after Komsa and Pasquarello, Phys. Rev. Lett. 110, 095505, 2013), whose permittivity is the slab's own answer to a field in r²SCAN. With a hole the bands' fillings are held, with few or no empty bands, so VASP's warnings of too few bands and of their order are expected. The energy is minimised until a step gains under 3 meV, or for at most 16 steps (twice, if those still gain over 30), in PBEsol from the ground state's orbitals, and then in each other functional from the last one's. That aims at the state which grows out of the ground state, though where the hole pulls an empty level down, electrons can drift into it. Charges are Bader's, from critic2, and count the hole's own. They're only a rough guide to a shift, since a hole makes its atom's basin swell, and the border between two atoms of one element moves easily. So a species' gain of Bader electrons overstates what the hole draws from the slab, most of all where its atom is bonded to the surface. A bond here is a distance within about 0.4 Å of the sum of two covalent radii.", "scale": "", "known_errors": "Our lab check was on OH, water and small molecules on oxides, half of them on TiO₂. r²SCAN missed 14 measured shifts between two lines of one element in one sample by 0.30 eV on average, or 11% of their mean size (HSE06 by 0.31 eV and PBEsol by 0.29 eV), and by 1.1 at most, and had the right sign in 14 of the 14 of 0.2 eV or more. It missed 4 distances between lines of unlike elements by 0.34 eV on average, or 0.16% (HSE06 by 0.26 eV and PBEsol by 0.53 eV), and by 0.5 at most. That met our own marks. It had no case like this one, with such a species on this sort of substrate, so these values' errors may be larger. A transition metal's own line in a compound is less sure: r²SCAN missed 6 measured shifts of Ti, Cr, Fe and Co between gases by 0.45 eV on average, or 18% (HSE06 by 0.30 eV). The scale of Mo and Hf is set in a metallic crystal, and carries over to other materials less well. On such scales r²SCAN's binding energies of gases were off from measurements by -0.1 to +0.1 eV for Sn, -1.2 to -0.3 eV for Ti, -1.1 to -0.3 eV for Cr, +0.3 to +0.4 eV for Fe and +0.2 to +0.9 eV for Co (at most 0.3%), and no other element was tested. A distance between such a line and another element's has that error too, and shifts between like compounds should be surer. On the molecules by which we chose the PAW files, r²SCAN's shifts differed on average from those of all-electron PySCF, whose whole core relaxes, by 0.17 eV for Mo (3%; 4 molecules; 0.04 eV in the final-state part alone), 0.03 eV for F (3%; 8 molecules; 0.01 eV in the final-state part alone), 0.04 eV for Hf (2%; 3 molecules; 0.25 eV in the final-state part alone) and 0.03 eV for O (2%; 8 molecules; 0.05 eV in the final-state part alone). In tests on a few insulators and semiconductors, a line moved by 0.03 eV on average and 0.16 at most with the holes twice as far apart, at the same coverage (21 holes, in PBEsol); by 0.03 eV on average and 0.10 at most with a thicker slab (9 holes, in PBEsol); by 0.01 eV on average and 0.08 at most with a finer k-mesh (15 holes, in PBEsol); by 0.03 eV on average and 0.13 at most with a cutoff of 600 eV and exact projectors (9 holes, in r²SCAN). Between our thin slabs of one compound, the distance of the substrate's own lines from each other varies by up to about 0.4 eV (0.7 in SrTiO₃). No shift of a surface species from a free molecule was checked against measurements, and such a one also has the error of the face's vacuum level. The lines are for this coverage, and include the field of the species in the other cells. In three PBEsol tests outside metals, a quarter of the coverage moved a line by 0.14 to 0.37 eV, or 14 to 27% of the species' change to the vacuum level. A line also depends on its structure: bonds 0.02 Å shorter moved one molecule's Hf 4f by 0.22 eV.", "substrate": {"about": "Its own lines are of a hole on one atom near the clean slab's middle, which is only 5 Å under its outermost atoms, moved by their initial-state shifts to the mean of that element's atoms there.", "binding_energy_eV": {"Hf 4f7/2": {"r²SCAN": 22.56, "HSE06": 22.59, "PBEsol": 22.15}, "O 1s": {"r²SCAN": 536.44, "HSE06": 536.48, "PBEsol": 536.52}}, "standard_deviation_of_those_atoms'_levels_in_r²SCAN_eV": {"Hf": 0.04, "O": 0.17}, "electronic_permittivity_in_the_slab's_middle_in_r²SCAN": 4.3, "change_of_the_vacuum_level_from_the_clean_face's_in_r²SCAN_eV": 0.37}, "lines": [{"line": "Mo 3d5/2", "atom": "Mo1", "which_is": "Mo in F5Mo, bonded to 5 F, and to O of the surface", "atoms_like_it_with_itself": 1, "bond_lengths_ang": {"F": [1.8, 1.81, 1.84, 1.85, 1.98], "surface O": [1.82]}, "height_over_the_clean_face's_outermost_heavy_atom_ang": 1.7, "rerun": "So r²SCAN and HSE06 were run again from r²SCAN's own ground state, which stops sooner, with less of that transfer, and those are the values here. Where a transfer is real, the first value may be the better one. PBEsol's correction for the images takes the new dipole too. At first r²SCAN gave 240.57 eV.", "doubt": "Its energy was slow to settle, probably as electrons drifted into a level that the hole pulls down. So every functional's value may include some or all of that transfer, and a measured line may be split, or lie higher. The functionals differ by over 1 eV, which is far more than usual.", "binding_energy_eV": {"r²SCAN": 240.99, "HSE06": 242.17, "PBEsol": 240.2}, "shifts": [{"from": "free MoF6's Mo bonded to 6 F", "eV": {"r²SCAN": -2.68, "HSE06": -2.65, "PBEsol": -2.71}, "initial-state_part_in_r²SCAN_eV": -0.51, "final-state_part_in_r²SCAN_eV": -2.17}], "in_r²SCAN": {"bader_charge_without_and_with_the_hole_e": [3.12, 2.81], "species'_gain_of_bader_electrons_with_the_hole": 0.66, "correction_for_the_hole's_images_already_included_eV": 3.16}}, {"line": "F 1s", "atom": "F2", "which_is": "F, bonded to Hf of the surface", "atoms_like_it_with_itself": 1, "bond_lengths_ang": {"surface Hf": [1.91]}, "height_over_the_clean_face's_outermost_heavy_atom_ang": 0.8, "binding_energy_eV": {"r²SCAN": 689.92, "HSE06": 689.88, "PBEsol": 689.91}, "shifts": [{"from": "free MoF6's F bonded to Mo", "eV": {"r²SCAN": -3.22, "HSE06": -3.33, "PBEsol": -3.18}, "initial-state_part_in_r²SCAN_eV": -2.35, "final-state_part_in_r²SCAN_eV": -0.87}], "in_r²SCAN": {"bader_charge_without_and_with_the_hole_e": [-0.67, 0.04], "species'_gain_of_bader_electrons_with_the_hole": 0.19, "correction_for_the_hole's_images_already_included_eV": 3.16}}, {"line": "F 1s", "atom": "F3", "which_is": "F in F5Mo, bonded to Mo, and to Hf of the surface", "atoms_like_it_with_itself": 1, "bond_lengths_ang": {"Mo": [1.98], "surface Hf": [2.18]}, "height_over_the_clean_face's_outermost_heavy_atom_ang": 0.9, "binding_energy_eV": {"r²SCAN": 691.72, "HSE06": 691.76, "PBEsol": 691.63}, "shifts": [{"from": "free MoF6's F bonded to Mo", "eV": {"r²SCAN": -1.42, "HSE06": -1.45, "PBEsol": -1.47}, "initial-state_part_in_r²SCAN_eV": -0.49, "final-state_part_in_r²SCAN_eV": -0.93}], "in_r²SCAN": {"bader_charge_without_and_with_the_hole_e": [-0.68, 0.0], "species'_gain_of_bader_electrons_with_the_hole": 0.2, "correction_for_the_hole's_images_already_included_eV": 3.23}}, {"line": "F 1s", "atom": "F4", "which_is": "F in F5Mo, bonded to Mo", "atoms_like_it_with_itself": 1, "bond_lengths_ang": {"Mo": [1.85]}, "height_over_the_clean_face's_outermost_heavy_atom_ang": 3.3, "doubt": "Its energy was slow to settle, probably as electrons drifted into a level that the hole pulls down. So every functional's value may include some or all of that transfer, and a measured line may be split, or lie higher. ", "binding_energy_eV": {"r²SCAN": 690.91, "HSE06": 691.05, "PBEsol": 690.86}, "shifts": [{"from": "free MoF6's F bonded to Mo", "eV": {"r²SCAN": -2.23, "HSE06": -2.16, "PBEsol": -2.24}, "initial-state_part_in_r²SCAN_eV": -0.75, "final-state_part_in_r²SCAN_eV": -1.48}], "in_r²SCAN": {"bader_charge_without_and_with_the_hole_e": [-0.54, 0.06], "species'_gain_of_bader_electrons_with_the_hole": 0.38, "correction_for_the_hole's_images_already_included_eV": 3.47}}, {"line": "F 1s", "atom": "F5", "which_is": "F in F5Mo, bonded to Mo", "atoms_like_it_with_itself": 3, "bond_lengths_ang": {"Mo": [1.81]}, "height_over_the_clean_face's_outermost_heavy_atom_ang": 2.1, "doubt": "Its energy was slow to settle, probably as electrons drifted into a level that the hole pulls down. So every functional's value may include some or all of that transfer, and a measured line may be split, or lie higher. ", "binding_energy_eV": {"r²SCAN": 691.64, "HSE06": 691.77, "PBEsol": 691.56}, "shifts": [{"from": "free MoF6's F bonded to Mo", "eV": {"r²SCAN": -1.5, "HSE06": -1.44, "PBEsol": -1.53}, "initial-state_part_in_r²SCAN_eV": 0.03, "final-state_part_in_r²SCAN_eV": -1.53}], "in_r²SCAN": {"bader_charge_without_and_with_the_hole_e": [-0.52, 0.06], "species'_gain_of_bader_electrons_with_the_hole": 0.31, "range_of_the_like_atoms'_initial-state_shifts_from_this_one_eV": [-0.33, 0.26], "correction_for_the_hole's_images_already_included_eV": 3.34}}, {"line": "Hf 4f7/2", "atom": "Hf6", "which_is": "surface Hf bonded to 4 O and 2 F, and to F of the species", "atoms_like_it_with_itself": 1, "bond_lengths_ang": {"O": [1.93, 2.07, 2.14, 2.26], "F": [2.08, 2.17], "species F": [2.18]}, "height_over_the_clean_face's_outermost_heavy_atom_ang": -1.0, "binding_energy_eV": {"r²SCAN": 22.72, "HSE06": 22.76, "PBEsol": 22.31}, "shifts": [{"from": "the substrate's own line", "eV": {"r²SCAN": 0.16, "HSE06": 0.17, "PBEsol": 0.17}, "initial-state_part_in_r²SCAN_eV": -0.15, "final-state_part_in_r²SCAN_eV": 0.31}], "in_r²SCAN": {"bader_charge_without_and_with_the_hole_e": [2.69, 2.88], "correction_for_the_hole's_images_already_included_eV": 2.93}}, {"line": "Hf 4f7/2", "atom": "Hf7", "which_is": "surface Hf bonded to 4 O and 2 F, and to F of the species", "atoms_like_it_with_itself": 1, "bond_lengths_ang": {"O": [2.03, 2.21, 2.28, 2.34], "F": [2.05, 2.09], "species F": [1.91]}, "height_over_the_clean_face's_outermost_heavy_atom_ang": -0.9, "binding_energy_eV": {"r²SCAN": 23.31, "HSE06": 23.39, "PBEsol": 22.84}, "shifts": [{"from": "the substrate's own line", "eV": {"r²SCAN": 0.75, "HSE06": 0.8, "PBEsol": 0.69}, "initial-state_part_in_r²SCAN_eV": 0.34, "final-state_part_in_r²SCAN_eV": 0.41}], "in_r²SCAN": {"bader_charge_without_and_with_the_hole_e": [2.74, 2.93], "correction_for_the_hole's_images_already_included_eV": 2.98}}, {"line": "O 1s", "atom": "O8", "which_is": "surface O bonded to 2 Hf, and to Mo of the species", "atoms_like_it_with_itself": 1, "bond_lengths_ang": {"Hf": [2.23, 2.34], "species Mo": [1.82]}, "height_over_the_clean_face's_outermost_heavy_atom_ang": 0.1, "binding_energy_eV": {"r²SCAN": 537.92, "HSE06": 538.06, "PBEsol": 537.9}, "shifts": [{"from": "the substrate's own line", "eV": {"r²SCAN": 1.48, "HSE06": 1.58, "PBEsol": 1.38}, "initial-state_part_in_r²SCAN_eV": 1.49, "final-state_part_in_r²SCAN_eV": -0.01}], "in_r²SCAN": {"bader_charge_without_and_with_the_hole_e": [-1.07, -0.7], "correction_for_the_hole's_images_already_included_eV": 3.25}}], "agreement_of_the_functionals": {"shifts_whose_sign_they_agree_on": 8, "shifts_whose_sign_they_disagree_on": 0, "their_mean_span": "0.09 eV, or 6% of the shifts' mean size"}, "clean_face's_top_atoms'_binding_energies_in_r²SCAN_eV": ["F bonded to 2 Hf, 0.0 Å deep: 690.91", "Hf bonded to 4 O and 2 F, 1.1 Å deep: 22.73", "O bonded to 2 Hf, 0.2 Å deep: 535.68", "Hf bonded to 5 O and 2 F, 1.4 Å deep: 22.87", "O bonded to 3 Hf, 1.7 Å deep: 536.38", "O bonded to 4 Hf, 2.5 Å deep: 536.84", "F bonded to 2 Hf, 0.6 Å deep: 691.46"], "structure": {"about": "In Å, with z along the outward normal. The atoms with lines are numbered, and the rest of the species and the slab's nearest atoms follow.", "cell_ang": [[10.179, 0.0, 0.0], [0.0, 10.368, 0.0], [0.0, 0.0, 24.0]], "atoms": ["Mo1 0.00 0.00 0.00", "F2 3.14 -0.55 -0.91", "F3 -1.67 -0.65 -0.83", "F4 -1.02 0.07 1.54", "F5 0.35 -1.74 0.39", "Hf6 -2.64 -1.06 -2.74", "Hf7 2.57 -1.07 -2.65", "O8 0.73 -0.01 -1.67", "F -0.71 1.67 -0.34", "F 1.44 0.65 0.86", "O -4.03 0.03 -1.97", "O 3.75 0.36 -3.48", "F 4.17 -2.34 -2.51", "O -1.35 0.39 -3.46", "F -3.60 -2.60 -1.72", "F 1.47 -2.59 -1.74", "O -3.14 -2.56 -4.18", "F -0.91 -2.34 -2.52", "O 1.98 -2.57 -4.17", "Hf 0.32 1.50 -3.26", "O -3.65 -0.04 -4.48", "O 1.40 -0.03 -4.30", "F -0.87 3.03 -2.49", "F 1.57 2.42 -1.85", "Hf -4.69 1.43 -3.12", "F -3.50 2.58 -1.77", "Hf -4.63 -3.79 -3.14", "Hf -2.10 1.05 -5.41", "Hf 3.03 1.06 -5.37", "Hf 0.46 -3.79 -3.15", "Hf -4.27 -1.57 -5.81"]}, "run_times": ["the ground state of a slab in VASP, in PBEsol and then r²SCAN and then HSE06, with its answer to a field (111 atoms): 1,680 s on 16 vCPUs (Intel Xeon).", "a core hole of a slab in VASP, in PBEsol and then r²SCAN and then HSE06, 8 runs (111 atoms): 1,175 to 2,786 s each on 16 vCPUs (AMD EPYC, Intel Xeon).", "a core hole of a slab in VASP, in r²SCAN and then HSE06 (111 atoms): 1,844 s on 16 vCPUs (AMD EPYC)."]}